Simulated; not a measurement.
{"formula": "Hg2P2O7·2H2O", "space_group": "P-1", "property": "point defect", "of": {"defect": "Li on Hg's site", "site": ["Hg", "2i", 0.1938, 0.2275, 0.0246]}, "method": {"name": "DD-RSH-CAM supercell at one k-point, with the atoms held where r²SCAN left them after a search in PBEsol, and corrected for its size", "program": "VASP 6.6.1, with our DFT code for the band gap and the permittivities, and pydefect 0.10.1 for the correction", "known_error": "Four deep acceptors' levels were 0.4 to 1.2 eV deeper than measured."}, "notes": ["Only the nearest neighbours are listed, so longer bonds may be left out.", "In our tests on nine oxides of Zn, Cd or main-group metals, DD-RSH-CAM's gap was always wider than the measured one, by 0.7 eV on average. So this gap may be too wide, and levels may lie nearer one edge or both than is given.", "The remaining notes are on the crystal's structure and ground state.", "The gap in r²SCAN is typically 20 to 30% too narrow, by our tests."], "caution": "Some of these results are doubtful; see the notes after them.", "values": {"host_band_gap_eV": 5.89, "stable_charges": [0, -1], "further_charges_may_be_stable": true, "transition_levels": [{"charges": "0/-1", "above_valence_band_eV": 2.13, "below_conduction_band_eV": 3.76}]}, "structure": {"cell": {"a": 6.949, "b": 7.444, "c": 7.968, "alpha": 84.65, "beta": 75.13, "gamma": 72.69}, "sites": [["Hg", "2i", 0.1938, 0.2275, 0.0246], ["Hg", "2i", 0.2571, 0.6398, 0.255], ["H", "2i", 0.1737, 0.279, 0.5143], ["H", "2i", 0.189, 0.1088, 0.6444], ["H", "2i", 0.2051, 0.0384, 0.3721], ["H", "2i", 0.4246, 0.9646, 0.2493], ["P", "2i", 0.2244, 0.5351, 0.6875], ["P", "2i", 0.3306, 0.7965, 0.86], ["O", "2i", 0.0072, 0.4321, 0.2269], ["O", "2i", 0.1171, 0.1725, 0.555], ["O", "2i", 0.1622, 0.7646, 0.018], ["O", "2i", 0.2718, 0.4866, 0.4975], ["O", "2i", 0.2746, 0.7331, 0.694], ["O", "2i", 0.2783, 0.9738, 0.2605], ["O", "2i", 0.3109, 0.0068, 0.8211], ["O", "2i", 0.3613, 0.3874, 0.7841], ["O", "2i", 0.4526, 0.315, 0.1316]], "relaxed_in": "r²SCAN", "starting_structure": "a measured one from the Crystallography Open Database"}, "ground_state": {"method": "r²SCAN", "program": "our DFT code", "energy_above_hull_meV_per_atom": 5, "magnetic_order": "none"}, "notes_on_the_results": {"notes": ["Charges from +1 to −1 were calculated, in a supercell of 102 atoms whose images lie 10.4 Å apart. There, at one mean-value k-point, away from Γ, VASP relaxed ten defect structures with PBEsol, and then, with r²SCAN, the best at each charge that the defect held. A relaxation stops, often at its first step in the second functional, once it is predicted to gain under 4 meV more in the first or 8 meV in the second, and that gain is counted. One that runs out of steps may have up to 50 meV left. The size correction (after Kumagai and Oba) uses a static permittivity of 7.5 to 12.1 by axis. Of two sites it is on the one that is lowest at a charge of −1, by 0.24 eV in PBEsol. Its other charges were started only there, and on another site its levels may differ.", "VASP then ran DD-RSH-CAM on three of the defect's structures and on the perfect cell, with the atoms held. Those are the states that were stable in r²SCAN or might become so, and the hybrid hasn't tested any other charge. The valence-band top is the perfect cell's highest level, moved by r²SCAN's step from its k-point to the true top, and the gap of 5.9 eV is DD-RSH-CAM's by our DFT code. These values leave out spin–orbit coupling, which narrows the ground state's gap by 0.03 eV. DD-RSH-CAM's share of exact exchange falls from 100% at short range to 32% at long range, which is the inverse of the crystal's electronic permittivity, and is half way between at 0.3 Å.", "As the Fermi level rises through the gap, the defect's charge goes from 0 to −1. (0/−1) lies 2.13 eV above the valence-band top and 3.76 eV below the conduction-band bottom. No positive state was found to be stable in the gap (but no starting structure put a second hole into the first one's distortion).", "Counting from the valence-band top, the study from r²SCAN's energies, in HSE06's gap of 3.8 eV, has (0/−1) at 1.37 eV. That puts (0/−1) 2.40 eV below HSE06's conduction-band bottom. That study's energy at a charge of 0 isn't plain r²SCAN's, whose self-interaction tends to spread a carrier. The trapped hole's energy is taken from its orbital, as calculated in the same structure without that carrier.", "At a charge of −1, it has 3 O at 1.99 Å, where Hg had 6 O at 2.19 to 2.59 Å (of which 3 O are now 2.56 to 2.99 Å away), and lies 0.5 Å off the site. At a charge of 0, with one unpaired electron and 67% of the atoms' spin on one O, it has 4 O at 1.97 to 2.23 Å, where Hg had 6 O at 2.19 to 2.59 Å (of which 2 O are now 2.80 to 3.01 Å away), and lies 0.5 Å off the site.", "At a charge of 0, DD-RSH-CAM leaves a force of 2.5 eV/Å, net of any in the perfect cell, on an atom, so that state might gain up to some tenths of an eV by relaxing. With self-interaction taken out, the study in r²SCAN traps a hole 1.37 eV from the valence-band top, at a charge of 0. Methods can differ by half an eV or more on such a carrier, even on one structure."]}, "run_times": {"this_property": ["Our DFT code, r²SCAN DFPT permittivity and Born charges with their ground state (34 atoms, 48 k-points, further k-points of its own for the field's response): 2.2 min on 16 vCPUs (Intel Xeon).", "Our DFT code, RPA@r²SCAN dielectric matrix at one q-point with its ground state (34 atoms, 2 k-points, 1,586 empty bands, 150 eV screening cutoff): 78 s on 16 vCPUs (Intel Xeon).", "Our DFT code, DD-RSH-CAM single point (34 atoms, 36 k-points): 4.0 min on 32 vCPUs (Intel Xeon).", "Our DFT code, DD-RSH-CAM's screened stand-in single point with band energies (34 atoms, 36 k-points, bands at 1 k-point): 3.9 min on 32 vCPUs (Intel Xeon).", "Our DFT code, r²SCAN single point, 2 runs (34 atoms): 8 s (36 k-points) and 19 s (120 k-points) on 16 vCPUs.", "Our DFT code, HSE06 single point with band energies (34 atoms, 36 k-points, bands at 1 k-point): 2.5 min on 32 vCPUs (AMD EPYC).", "Our DFT code, r²SCAN single point with band energies (34 atoms, 60 k-points, bands at 4 k-points): 10 s on 16 vCPUs (AMD EPYC).", "Our DFT code, r²SCAN DFPT Γ-point phonons, permittivity and Born charges with their ground state (34 atoms, 48 k-points, further k-points of its own for the field's response): 2.9 min on 16 vCPUs (AMD EPYC).", "pydefect, finite-size charge corrections, 20 runs: 2 to 5 s each on 4 vCPUs, summing to 61 s.", "Its runs, timed or not, include those on the perfect crystal, and the semilocal search for the defect's structures."]}}